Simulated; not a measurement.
{"formula": "RbEu2F8", "space_group": "C2/m", "property": "lattice thermal conductivity", "of": {"temperature_K": 300}, "method": {"name": "the phonons' Boltzmann equation with three-phonon, four-phonon and isotope scattering but none by electrons or spins, and wave-like tunnelling between branches, on forces from r²SCAN", "program": "The DFT code, phono3py 4.13 and FourPhonon 1.3, with our own scripts for the force constants", "known_error": "In our test on six metals, against the lattice's part in published calculations that have the electrons' scattering, three came within 15% and three were about 2 to 4 times too high, and four carbides and nitrides that we checked for their high values were 4 to 9 times too high."}, "notes": ["The crystal is taken as perfectly ordered, and any mixing of its elements on one kind of site, as in a solid solution, would usually lower the conductivity, and greatly if their masses differ widely.", "The conductivity is a mean over directions, for the perfect lattice as it is at 0 K, whether or not that survives to this temperature.", "The force constants were fitted to the forces in 64 randomly displaced supercells, without the long-range forces of Born charges, which need a gap.", "The forces are those of the antiferromagnetic state that was calculated, at 0 K. Heat that the spins carry is left out, and so is their scattering of phonons. That scattering would lower the lattice's part, above all where the spins are disordered.", "In r²SCAN the crystal has no gap, or one of under 0.1 eV. Heat that electrons carry, which is most of a good metal's, is left out, and so is their scattering of phonons. In our test, InAs, InSb and black phosphorus, whose calculated gaps are under 0.1 eV, came within 13% of their measured conductivities. Cu, TiC and θ-TaN came within 15% of the lattice's part in published calculations that have that scattering, but W was 4 times as high. Al was about 2 to 3.5 times as high as published even without it. TiN, HfN, TaC and NbC, which were checked for their high values, were 4 to 9 times as high as published lattice parts.", "The strongest bonds set the cubic forces' share, which says little of a loosely held atom.", "The carriers' medians are weighted by the heat that each mode carries, and that of the free path needn't be the product of the other two. These medians follow whichever modes still carry the heat, so more scattering can raise them.", "Branches are counted from the lowest at each wavevector.", "The phonons' mesh has 770 wavevectors, and a listed mode's share of the heat is that of all its equivalent wavevectors together. The modes nearest Γ also stand for the longer waves that the mesh misses, so their shares, and those of the lowest frequencies, depend on the mesh.", "Tunnelling between branches is in the conductivity, and is left out of the shares of the heat and of the medians.", "An element's sites are numbered in the order in which the structure lists them.", "The heat capacity and the diffusivity too are the vibrations' alone.", "The supercells' electrons are smeared by 0.2 eV, which weakens any anomaly that comes from the Fermi surface.", "Wavevectors q are in the reciprocal axes of the conventional cell. After ≡ comes the shortest equivalent one.", "The remaining notes are on the crystal's structure and ground state.", "r²SCAN can make the volume of a compound of divalent Eu 5% too small. It also binds trivalent Eu too weakly, by about 0.6 eV for each Eu atom beyond its usual error, in our test against measurement.", "r²SCAN can choose the wrong magnetic order in a metal."], "caution": "The crystal's structure or ground state is in some doubt; see the notes after the results.", "values": {"conductivity_W_per_m_K": 2.1, "conductivity_by_axis_W_per_m_K": {"a": 2.4, "b": 1.6, "c": 2.4}, "principal_conductivities_W_per_m_K": [1.6, 2.0, 2.7], "isotopically_pure_conductivity_W_per_m_K": 2.1, "conductivity_in_100_nm_grains_W_per_m_K": 1.8, "conductivity_by_axis_within_one_100_nm_grain_W_per_m_K": {"a": 2.0, "b": 1.4, "c": 2.1}, "frequency_below_which_heat_is_carried_in_100_nm_grains_cm-1": {"50%": 58, "90%": 194}, "percent_of_heat_by_the_lowest_three_branches_in_100_nm_grains": 64, "lattice_thermal_diffusivity_mm2_per_s": 0.85, "isochoric_heat_capacity_MJ_per_m3_K": 2.48, "heat_carriers": {"median_free_path_nm": 10, "median_speed_km_per_s": 2.1, "median_lifetime_ps": 4.5, "percent_of_heat_capacity_that_carries_half_the_heat": 1.6}, "frequency_below_which_heat_is_carried_cm-1": {"50%": 52, "90%": 175}, "percent_of_heat_by_frequency_cm-1": {"0 to 25": 9, "25 to 50": 39, "50 to 75": 21, "75 to 100": 9, "100 to 125": 6, "125 to 150": 4, "150 to 175": 2, "175 to 200": 2, "200 to 225": 2, "225 to 250": 2, "over 250": 5}, "percent_of_heat_by_branch": {"1": 21, "2": 25, "3": 23, "4": 2, "5": 3, "6": 3, "7 to 33": 23}, "modes_that_carry_the_most_heat": [{"branch": 3, "at": "q = (1/7, 0, 0)", "equivalent_wavevectors": 2, "frequency_cm-1": 34, "speed_km_per_s": 4.9, "lifetime_ps": 16, "percent_of_heat": 2.5}, {"branch": 3, "at": "q = (0, 1/5, 1/11)", "equivalent_wavevectors": 4, "frequency_cm-1": 39, "speed_km_per_s": 4.4, "lifetime_ps": 9.6, "percent_of_heat": 2.0}, {"branch": 3, "at": "q = (1/7, 1/5, 0)", "equivalent_wavevectors": 4, "frequency_cm-1": 38, "speed_km_per_s": 4.3, "lifetime_ps": 9.6, "percent_of_heat": 1.9}, {"branch": 3, "at": "q = (0, 1/5, 0)", "equivalent_wavevectors": 2, "frequency_cm-1": 26, "speed_km_per_s": 4.1, "lifetime_ps": 19, "percent_of_heat": 1.9}, {"branch": 3, "at": "q = (0, 0, 1/11)", "equivalent_wavevectors": 2, "frequency_cm-1": 35, "speed_km_per_s": 4.7, "lifetime_ps": 12, "percent_of_heat": 1.9}, {"branch": 3, "at": "q = (1/7, 1/5, −1/11)", "equivalent_wavevectors": 4, "frequency_cm-1": 49, "speed_km_per_s": 4.3, "lifetime_ps": 8.5, "percent_of_heat": 1.6}, {"branch": 2, "at": "q = (0, 1/5, 1/11)", "equivalent_wavevectors": 4, "frequency_cm-1": 25, "speed_km_per_s": 2.8, "lifetime_ps": 17, "percent_of_heat": 1.5}, {"branch": 3, "at": "q = (1/7, 0, −1/11)", "equivalent_wavevectors": 2, "frequency_cm-1": 45, "speed_km_per_s": 4.6, "lifetime_ps": 9.4, "percent_of_heat": 1.3}], "heat_capacity_weighted_anharmonic_linewidth_percent_of_frequency": 3.8, "cubic_forces_at_classical_thermal_displacements_percent_of_harmonic": 22, "four_phonon_percent_of_heat_carrying_phonons_scattering": 11, "tunnelling_percent_of_conductivity": 13}, "structure": {"cell": {"a": 6.965, "b": 10.933, "c": 4.371, "beta": 97.29}, "sites": [["Rb", "2a", 0, 0, 0], ["Eu", "4h", 0, 0.3263, 0.5], ["F", "4g", 0, 0.2732, 0], ["F", "4i", 0.4025, 0, 0.2413], ["F", "8j", 0.1895, 0.1473, 0.5642]], "relaxed_in": "r²SCAN", "starting_structure": "a guess, made by putting other elements into another crystal's structure, and relaxing or resizing it with learned potentials"}, "ground_state": {"method": "r²SCAN", "program": "dft", "energy_above_hull_meV_per_atom": 1, "magnetic_order": "antiferromagnetic"}, "notes_on_the_results": {"notes": ["The direction of the lowest principal value lies along b.", "The conductivity would be 12% higher without four-phonon scattering, and unchanged in the relaxation-time approximation.", "Our own correction for the longest sound waves, which phono3py's mesh samples poorly, gives 9% of the conductivity.", "The grains' walls are taken to scatter every phonon. The conductivity in grains includes 0.27 W/(m K) of tunnelling, which was calculated again with the walls' scattering added to the modes' widths. The values by axis within one grain include tunnelling.", "Tunnelling isn't calculated again for the mean values without four-phonon scattering and with one isotope of each element, but is held at 0.27 W/(m K).", "By the fitted force constants, the lowest optical mode at Γ is 76 cm⁻¹, moving the atoms mostly along c, with 84% of its kinetic energy on Rb and 11% on Eu; and the lowest mode of the waves that double the cell, at the zone-boundary point q = (1, 0, 0) ≡ (0, 1, 0), is 39 cm⁻¹, with 64% of its kinetic energy on Eu and 36% on F (21% on F3 and 13% on F1). Under 40 cm⁻¹ the fit can be off by tens of cm⁻¹, and can hide a weak instability. A mode can be low because its atoms are heavy, so these shares needn't show which atom is held most loosely.", "A separate calculation of its harmonic spectrum, by frozen waves, found no imaginary mode at its own wavevectors.", "The remaining notes are on the crystal's structure and ground state.", "Its Eu has a moment of about 6 μB, which marks it as trivalent, or nearly so. The real trivalent ion has no moment in its ground state, since its orbital moment, which is left out here, cancels its spin. r²SCAN also puts its one empty majority-spin 4f level at or just above the Fermi level, which closes any real gap or makes it far too narrow.", "Against the structure on which the magnetic orders were first compared, the lowest one's relaxation strains the crystal by up to 1.1%.", "The ground state's Fermi level lies about 0.1 eV below a gap of about 0.5 eV, with 2 holes between them for every 22 atoms. r²SCAN puts europium's filled 4f states too high, which often closes a gap. In that functional the crystal's electrons nearly fill whole bands, so the real one may well be a semiconductor."]}, "run_times": {"this_property": ["Drawing of randomly displaced supercells: 2 s on 4 vCPUs (Intel Xeon).", "r²SCAN single point, 68 runs (spin-polarised): from 77 s (66 atoms, 24 k-points) to 14 min (110 atoms, 18 k-points) on 16 vCPUs (Intel Xeon), summing to 5.0 h.", "phono3py and FourPhonon, phonon Boltzmann transport with three-phonon scattering and randomly sampled four-phonon processes, after a fit of force constants to given forces (11 atoms, 770 three-phonon q-points): 7.2 min on 16 vCPUs (AMD EPYC).", "Together these used 83 vCPU-hours."]}}